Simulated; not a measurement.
{"formula": "SrLaAgSe2S", "space_group": "Cmcm", "property": "point defect", "of": {"defect": "Cd on Ag's site"}, "method": {"name": "HSE06 supercell at one k-point, with the atoms held where r²SCAN+rVV10 left them after a search in PBEsol, and corrected for its size", "program": "VASP 6.6.1, with our DFT code for the band gap and the permittivities, and pydefect 0.10.1 for the correction"}, "notes": ["Charges from +1 to −1 were calculated, in a supercell of 60 atoms whose images lie 10.8 Å apart. There, at one mean-value k-point, away from Γ, VASP relaxed eleven defect structures with PBEsol, and then, with r²SCAN+rVV10, the best at each charge that the defect held. A relaxation stops, often at its first step in the second functional, once it is predicted to gain under 4 meV more in the first or 8 meV in the second, and that gain is counted. One that runs out of steps may have up to 50 meV left. The size correction (after Kumagai and Oba) uses a static permittivity of 12.6 to 18.0 by axis.", "Only the nearest neighbours are listed, so longer bonds may be left out.", "The remaining notes are on the crystal's structure and ground state.", "r²SCAN+rVV10 puts Cu's and Ag's filled d levels too high, so such a compound's gap is typically 0.6 to 1.1 eV too narrow, and can close."], "caution": "Some of these results are doubtful; see the notes after them.", "values": {"host_band_gap_eV": 2.31, "stable_charges": [1, 0], "further_charges_may_be_stable": true, "transition_levels": [{"charges": "+1/0", "above_valence_band_eV": null, "below_conduction_band_eV": null}]}, "structure": {"cell": {"a": 4.251, "b": 13.63, "c": 10.77}, "sites": [["Ag", "4c", 0, 0.4772, 0.25], ["Sr", "4c", 0, 0.7426, 0.25], ["La", "4a", 0, 0, 0], ["Se", "8f", 0, 0.352, 0.065], ["S", "4c", 0, 0.0852, 0.25]], "relaxed_in": "r²SCAN+rVV10", "starting_structure": "a calculated one from the Open Quantum Materials Database"}, "ground_state": {"method": "r²SCAN+rVV10", "program": "our DFT code", "energy_above_hull_meV_per_atom": 26, "magnetic_order": "none"}, "notes_on_the_results": {"notes": ["VASP then ran HSE06 on three of the defect's structures and on the perfect cell, with the atoms held. Those are the states that were stable in r²SCAN or might become so, and the hybrid hasn't tested any other charge. The valence-band top is the perfect cell's highest level, moved by r²SCAN's step from its k-point to the true top, and the gap of 2.3 eV is HSE06's by our DFT code.", "As the Fermi level rises through the gap, the defect's charge goes from +1 to 0. (+1/0) isn't settled: at a charge of 0, the search for a trapped electron found only one that has at most a quarter of its orbital on any one atom, and whose depth this method can't give. It isn't known whether the defect can turn negative.", "Counting from the valence-band top, the study from r²SCAN+rVV10's energies, in the same gap, has (+1/0) not settled.", "At a charge of +1, it has 2 S at 2.57 Å and 2 Se at 2.61 Å, where Ag had 2 S at 2.59 Å and 2 Se at 2.62 Å.", "In HSE06 some of the charge is in a band at a charge of 0, so that state is left out.", "Much of the conduction-band bottom lies on La, whose 4f levels r²SCAN+rVV10 misplaces, so the defect's levels are less sure than usual.", "These further numbers aren't settled. A state at a charge of 0 isn't counted, since some of the charge is in a band. If it is counted, then by HSE06's own states, at +1, 0 and −1, (+1/0) lies 0.20 eV inside the conduction band. The energy of an electron in a wide orbital depends on the cell. At its one k-point, the perfect crystal's lowest empty level lies 0.42 eV above the conduction-band bottom, and the electron gains up to 0.08 eV by exchange with itself."], "on_the_method": {"known_error": "Twenty donors' levels were 0.13 eV from measured ones on average, but the eight deeper than 0.1 eV were 0.3 off and the worst 1.2."}}, "run_times": {"this_property": ["Our DFT code, r²SCAN single point, 2 runs (12 atoms): 12 s (48 k-points) and 20 s (144 k-points) on 4 vCPUs (AMD EPYC).", "Our DFT code, r²SCAN single point with band energies, 2 runs (12 atoms, 48 k-points): 16 s (bands at 16 k-points) and 19 s (bands at 52 k-points) on 4 vCPUs (AMD EPYC).", "Our DFT code, HSE06 single point with band energies (12 atoms, 48 k-points, bands at 2 k-points): 2.5 min on 16 vCPUs (AMD EPYC).", "Our DFT code, r²SCAN single point with band energies (12 atoms, 96 k-points, bands at 4 k-points): 20 s on 4 vCPUs (AMD EPYC).", "Our DFT code, r²SCAN DFPT Γ-point phonons, permittivity and Born charges with their ground state (12 atoms, 81 k-points, further k-points of its own for the field's response): 72 s on 16 vCPUs (AMD EPYC).", "pydefect, finite-size charge corrections, 15 runs: 2 to 4 s each on 4 vCPUs (AMD EPYC), summing to 35 s.", "Its runs, timed or not, include those on the perfect crystal, and the semilocal search for the defect's structures."]}}